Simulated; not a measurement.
{"formula": "Al3TiN4", "space_group": "Pm-3m", "property": "Bader charges", "method": {"name": "r²SCAN, with Bader's analysis of the density", "program": "our DFT code", "known_error": "In our tests on over 100 crystals, our DFT code's and VASP's mean charges of an element differed by 0.01 e in the median, and by about 0.3 e at most, in perchlorates, where our DFT code's match a calculation with all the electrons."}, "notes": ["Sites are numbered by element in the order of the structure's list, and are given only where an element's atoms differ by 0.05 e or more.", "A Bader charge is not an oxidation state: in a salt it's usually smaller, and in an alloy it also counts how the atoms share the space.", "Our own script averages the atoms' charges, and gives any maximum of the density on a bond between two like atoms of a non-metal or metalloid to those atoms.", "Electrons between the atoms, as in an electride, count as an atom's unless the density has a maximum there."], "caution": "The crystal's structure or ground state is in some doubt; see the notes after the results.", "values": {"mean_charges_e": {"Al": 2.53, "Ti": 1.87, "N": -2.37}, "charges_of_unlike_sites_e": {"N1": -2.53, "N2": -2.31}, "mean_basin_volumes_Å3": {"Al": 3.4, "Ti": 7.1, "N": 13.0}}, "structure": {"cell": {"a": 4.109}, "sites": [["Al", "3c", 0, 0.5, 0.5], ["Ti", "1a", 0, 0, 0], ["N", "1b", 0.5, 0.5, 0.5], ["N", "3d", 0.5, 0, 0]], "relaxed_in": "r²SCAN", "starting_structure": "an ordered model of a disordered alloy, made by putting other elements into a structure from the Materials Project or the Crystallography Open Database and relaxing it with the learned potential PET-OMat"}, "ground_state": {"method": "r²SCAN", "program": "our DFT code", "energy_above_hull_meV_per_atom": 293, "magnetic_order": "ferromagnetic", "kind_of_order_is_decided_in_this_method": false}, "notes_on_the_results": {"notes": ["The remaining notes are on the crystal's structure and ground state.", "The magnetic order is undecided, since the lowest states are too close to rank with confidence. DFT often gives a metal weak moments that the real one lacks, so this one's may not be real."]}, "run_times": {"this_property": ["Our DFT code, r²SCAN single point with Bader charges (8 atoms, 1,372 k-points, spin-polarised): 12 s on 4 vCPUs (AMD EPYC)."]}}